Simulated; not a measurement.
{"formula": "CsY(SeO3)Cl2", "space_group": "P2_1/c", "property": "phonon spectrum", "method": {"name": "harmonic phonons by finite displacements in r²SCAN+rVV10", "program": "The DFT code for the forces and phonopy 4.13 for the interpolation, with our own scripts for the force constants and sums", "known_error": "In our tests of r²SCAN on insulators without moments, the highest optical frequency at Γ, without any longitudinal shift, was typically 1.3% from the measured one (91 crystals) and the entropy at 298 K 1.2% (62), with nine in ten within about 6 and 4%, but one soft polar mode was 30% too low."}, "notes": ["The force constants are from frozen waves at 8 distinct wavevectors, on a superlattice that is at least 13 Å across.", "The LO–TO splitting is from Born charges and ε∞ found by perturbation theory with r²SCAN.", "The optical frequencies at Γ are without the shift of the longitudinal modes.", "The sums over the modes are given whether or not the crystal survives to each temperature, and leave out anharmonicity and thermal expansion.", "An instability between the calculated wavevectors could be missed, as could a weak one to a uniform strain.", "The Debye temperature is that of a Debye spectrum with the same mean frequency, and can lie far from the usual one, which rests on the sound waves.", "The dispersion's lines are in the reciprocal axes of the conventional cell, and run from Γ up to the wave that doubles the primitive cell. A point with * is interpolated, which is least sure for the lowest branches, and can make a real mode imaginary. At ζ = 0 the longitudinal modes have their shift for that direction. Only the lowest and the highest modes are listed, and … stands for the rest.", "Wavevectors q are in the reciprocal axes of the conventional cell.", "The remaining notes are on the crystal's structure and ground state.", "The gap in r²SCAN+rVV10 is typically 20 to 30% too narrow, by our tests."], "values": {"has_imaginary_modes": false, "highest_frequency_cm-1": 869, "optical_frequencies_at_gamma_cm-1": [19, 20, 23, 32, 34, 36, 39, 40, 44, 46, 50, 52, 54, 57, 58, 60, 63, 63, 70, 75, 77, 81, 82, 85, 85, 95, 96, 98, 99, 107, 108, 108, 109, 129, 130, 130, 130, 134, 136, 142, 143, 148, 150, 150, 150, 186, 186, 197, 197, 199, 199, 203, 204, 223, 228, 240, 240, 246, 246, 249, 257, 257, 265, 265, 276, 276, 294, 294, 298, 322, 322, 383, 383, 440, 441, 453, 462, 494, 497, 497, 497, 668, 668, 725, 726, 786, 786, 787, 787, 858, 862, 866, 866], "highest_longitudinal_frequency_at_gamma_cm-1": 869, "frequencies_at_zone_boundary_cm-1": {"q = (0, 0, 1/2)": [11, 11, 14, 14, 28, 28, 32, 32, 34, 34, 40, 40, 47, 47, 55, 55, 59, 59, 62, 62, 69, 69, 77, 77, 82, 82, 86, 86, 96, 96, 99, 99, 108, 108, 109, 109, 129, 129, 130, 130, 136, 136, 143, 143, 149, 149, 150, 150, 186, 186, 197, 197, 199, 199, 204, 204, 225, 225, 240, 240, 246, 246, 253, 253, 265, 265, 276, 276, 294, 294, 298, 298, 322, 322, 383, 383, 441, 441, 462, 462, 497, 497, 497, 497, 668, 668, 726, 726, 786, 786, 787, 787, 862, 862, 866, 866], "q = (0, 1/2, 0)": [18, 18, 30, 30, 35, 35, 38, 38, 44, 44, 48, 48, 57, 57, 62, 62, 66, 66, 68, 68, 75, 75, 79, 79, 87, 87, 88, 88, 102, 102, 104, 104, 113, 113, 114, 114, 137, 137, 138, 138, 144, 144, 145, 145, 153, 153, 155, 155, 182, 182, 183, 183, 213, 213, 214, 214, 222, 222, 231, 231, 250, 250, 250, 250, 254, 254, 270, 270, 278, 278, 278, 278, 361, 361, 362, 362, 447, 447, 449, 449, 499, 499, 500, 500, 750, 750, 754, 754, 776, 776, 779, 779, 859, 859, 860, 860], "q = (1/2, 0, 0)": [23, 25, 29, 32, 35, 41, 42, 42, 45, 47, 48, 49, 56, 56, 63, 65, 65, 70, 70, 72, 78, 81, 83, 85, 85, 90, 94, 94, 96, 98, 103, 103, 109, 112, 114, 114, 120, 122, 125, 125, 145, 145, 145, 146, 156, 157, 165, 165, 170, 171, 187, 187, 213, 217, 222, 223, 228, 228, 229, 232, 251, 256, 257, 257, 258, 261, 262, 279, 288, 288, 292, 292, 340, 340, 365, 365, 445, 446, 446, 447, 499, 501, 525, 528, 671, 671, 724, 724, 764, 765, 845, 850, 860, 860, 866, 867], "q = (1/2, 0, 1/2)": [24, 24, 32, 32, 37, 37, 42, 42, 46, 46, 49, 49, 55, 55, 65, 65, 66, 66, 74, 74, 78, 78, 84, 84, 88, 88, 94, 94, 98, 98, 103, 103, 110, 110, 114, 114, 122, 122, 125, 125, 145, 145, 146, 146, 156, 156, 165, 165, 171, 171, 187, 187, 216, 216, 220, 220, 229, 229, 230, 230, 255, 255, 257, 257, 258, 258, 271, 271, 288, 288, 292, 292, 340, 340, 365, 365, 446, 446, 447, 447, 500, 500, 526, 526, 671, 671, 724, 724, 764, 764, 847, 847, 860, 860, 867, 867], "q = (0, 1/2, 1/2)": [24, 24, 26, 26, 36, 36, 38, 38, 44, 44, 47, 47, 58, 58, 61, 61, 66, 66, 67, 67, 75, 75, 79, 79, 87, 87, 88, 88, 102, 102, 104, 104, 113, 113, 113, 113, 137, 137, 137, 137, 144, 144, 145, 145, 154, 154, 154, 154, 182, 182, 183, 183, 214, 214, 214, 214, 225, 225, 226, 226, 250, 250, 250, 250, 262, 262, 265, 265, 278, 278, 278, 278, 361, 361, 362, 362, 448, 448, 448, 448, 499, 499, 500, 500, 752, 752, 752, 752, 777, 777, 777, 777, 859, 859, 860, 860], "q = (1/2, 1/2, 0)": [25, 25, 30, 30, 42, 42, 44, 44, 48, 48, 51, 51, 63, 63, 71, 71, 73, 73, 78, 78, 82, 82, 84, 84, 94, 94, 96, 96, 108, 108, 108, 108, 120, 120, 120, 120, 130, 130, 131, 131, 147, 147, 147, 147, 161, 161, 162, 162, 178, 178, 178, 178, 214, 214, 221, 221, 237, 237, 238, 238, 250, 250, 251, 251, 256, 256, 265, 265, 283, 283, 283, 283, 354, 354, 354, 354, 445, 445, 446, 446, 508, 508, 508, 508, 714, 714, 715, 715, 806, 806, 807, 807, 862, 862, 863, 863], "q = (1/2, 1/2, 1/2)": [28, 28, 30, 30, 39, 39, 46, 46, 49, 49, 51, 51, 65, 65, 67, 67, 77, 77, 77, 77, 82, 82, 83, 83, 94, 94, 96, 96, 108, 108, 108, 108, 120, 120, 120, 120, 130, 130, 130, 130, 147, 147, 147, 147, 161, 161, 161, 161, 178, 178, 178, 178, 217, 217, 218, 218, 237, 237, 238, 238, 251, 251, 251, 251, 260, 260, 262, 262, 283, 283, 283, 283, 354, 354, 354, 354, 445, 445, 446, 446, 508, 508, 508, 508, 714, 714, 715, 715, 806, 806, 807, 807, 863, 863, 863, 863]}, "dispersion_cm-1": {"(ζ, 0, 0)": {"ζ = 0": [0, 0, 0, 19, 20, 24, 32, 34, 36, 39, 40, 44, 46, 50, 52, 54, 57, "…", 824, 862, 862, 866, 866], "ζ = 1/4*": [18, 20, 23, 29, 35, 36, 38, 39, 40, 46, 50, 51, 53, 54, 59, "…", 837, 864, 864, 864, 865], "ζ = 1/2": [23, 25, 29, 32, 35, 41, 42, 42, 45, 47, 48, 49, 56, 56, 63, "…", 850, 860, 860, 866, 867]}, "(0, ζ, 0)": {"ζ = 0": [0, 0, 0, 19, 20, 23, 33, 34, 36, 39, 40, 44, 46, 50, 52, 57, 58, "…", 787, 858, 862, 866, 866], "ζ = 1/4*": [13, 21, 24, 26, 29, 32, 37, 39, 40, 45, 45, 48, 51, 52, 58, "…", 785, 858, 860, 863, 864], "ζ = 1/2": [19, 19, 30, 30, 35, 35, 38, 38, 44, 44, 48, 48, 57, 57, 62, 62, 66, 66, 68, 68, 75, 75, 79, 79, 87, 87, 88, 88, 102, 102, "…", 754, 754, 776, 776, 779, 779, 859, 859, 860, 860]}, "(0, 0, ζ)": {"ζ = 0": [0, 0, 0, 19, 20, 23, 32, 34, 36, 39, 40, 46, 47, 50, 52, 54, 57, "…", 787, 788, 862, 862, 866, 866], "ζ = 1/4*": [6, 7, 14, 16, 18, 26, 33, 34, 35, 37, 39, 42, 47, 48, 53, "…", 786, 787, 787, 862, 862, 866, 866], "ζ = 1/2": [11, 11, 14, 14, 28, 28, 31, 31, 34, 34, 40, 40, 47, 47, 55, 55, 59, 59, 62, 62, 69, 69, 77, 77, 82, 82, 86, 86, 95, 95, "…", 726, 726, 786, 786, 787, 787, 862, 862, 866, 866]}}, "density_of_states": {"bin_width_cm-1": 50, "percent_of_modes": [11, 19, 16, 8, 9, 12, 2, 3, 3, 2, 3, 0, 0, 1, 3, 3, 2, 4]}, "mean_frequency_cm-1": 257, "mean_frequency_by_element_cm-1": {"Cs": 54, "Y": 181, "Se": 256, "Cl": 136, "O": 431}, "debye_temperature_of_the_mean_frequency_K": 493, "widest_gap_cm-1": 140, "branch_groups": [{"branches": 72, "range_cm-1": [0, 307], "kinetic_energy_percent": {"Cl": 33, "O": 21, "Cs": 17, "Y": 16, "Se": 12}}, {"branches": 4, "range_cm-1": [322, 383], "kinetic_energy_percent": {"O": 91}}, {"branches": 4, "range_cm-1": [440, 462], "kinetic_energy_percent": {"O": 82, "Se": 15}}, {"branches": 4, "range_cm-1": [494, 528], "kinetic_energy_percent": {"O": 81, "Se": 18}}, {"branches": 4, "range_cm-1": [668, 755], "kinetic_energy_percent": {"O": 86, "Se": 14}}, {"branches": 4, "range_cm-1": [764, 850], "kinetic_energy_percent": {"O": 86, "Se": 14}}, {"branches": 4, "range_cm-1": [858, 869], "kinetic_energy_percent": {"O": 90}}], "zero_point_energy_meV_per_atom": 47.8, "vibrational_free_energy_meV_per_atom": {"50 K": 47, "100 K": 42, "200 K": 22, "298 K": -7, "600 K": -136, "1000 K": -363}, "vibrational_entropy_J_per_K_mol_atoms": {"50 K": 5.7, "100 K": 13.2, "200 K": 24.5, "298 K": 32.4, "600 K": 48.2, "1000 K": 60.5}, "isochoric_heat_capacity_J_per_K_mol_atoms": {"50 K": 8.0, "100 K": 13.6, "200 K": 18.7, "298 K": 21.1, "600 K": 23.7, "1000 K": 24.4}, "isochoric_specific_heat_at_298_K_J_per_g_K": 0.402, "mean_on_site_force_constant_N_per_m": {"Cs": 28, "Y": 213, "Se": 564, "Cl": 50, "O": 240}, "rms_displacement_along_one_axis_at_298_K_Å": {"Cs": 0.186, "Y": 0.111, "Se": 0.114, "Cl": 0.184, "O": 0.145}, "rms_displacement_along_one_axis_at_0_K_Å": {"Cs": 0.054, "Y": 0.04, "Se": 0.042, "Cl": 0.07, "O": 0.067}, "rms_displacement_by_axis_at_298_K_Å": {"Cs": {"a": 0.147, "b": 0.233, "c": 0.171}, "Y": {"a": 0.085, "b": 0.085, "c": 0.146}, "Se": {"a": 0.089, "b": 0.114, "c": 0.135}, "Cl": {"a": 0.167, "b": 0.226, "c": 0.153}, "O": {"a": 0.097, "b": 0.114, "c": 0.199}}}, "structure": {"cell": {"a": 6.623, "b": 6.933, "c": 17.593, "beta": 102.51}, "sites": [["Cs", "4e", 0.246, 0.2102, 0.0579], ["Y", "4e", 0.1388, 0.67, 0.2576], ["Se", "4e", 0.3611, 0.1785, 0.2948], ["Cl", "4e", 0.1262, 0.6907, 0.1071], ["Cl", "4e", 0.2342, 0.6383, 0.4108], ["O", "4e", 0.178, 0.1555, 0.7524], ["O", "4e", 0.1863, 0.5057, 0.7697], ["O", "4e", 0.4907, 0.6606, 0.2706]], "relaxed_in": "r²SCAN+rVV10", "starting_structure": "a calculated one from the Materials Project"}, "ground_state": {"method": "r²SCAN+rVV10", "program": "dft", "energy_above_hull_meV_per_atom": 3, "magnetic_order": "none"}, "notes_on_the_results": {"notes": ["The zone's boundary is listed only where a wave doubles the cell. The softest mode there has 31% of its kinetic energy on Cs, 21% on Y, 19% on Se, 17% on Cl and 12% on O, and moves the atoms mostly along b."]}, "run_times": {"this_property": ["r²SCAN+rVV10 single point, 218 runs: from 17 s (32 atoms, 32 k-points) to 2.4 min (64 atoms, 16 k-points) on 16 vCPUs, summing to 2.8 h.", "r²SCAN DFPT permittivity and Born charges with their ground state (32 atoms, 12 k-points, further k-points of its own for the field's response): 29 s on 16 vCPUs (Intel Xeon).", "phonopy, phonon spectrum and thermal properties from given force constants (32 atoms): 15 s on 4 vCPUs (Intel Xeon).", "phonopy, phonon density of states from given force constants (32 atoms): 2 s on 4 vCPUs (Intel Xeon).", "phonopy, phonon dispersion from given force constants (32 atoms): 2 s on 4 vCPUs (Intel Xeon).", "Together these used 46 vCPU-hours."]}}